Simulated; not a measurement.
{"formula": "RhAsP", "space_group": "P2_1", "property": "elastic stiffness", "method": {"name": "r²SCAN, from the stresses under strains of about 1% with the atoms relaxed, at 0 K", "program": "dft", "known_error": "In our tests of r²SCAN on semiconductors and insulators without moments, the bulk modulus was typically 6% from the measured one (167 crystals), and the shear modulus 4%, mostly too high (57)."}, "notes": ["The constants are the independent ones, in Voigt's notation, with x along a and y in the plane of a and b.", "The first three moduli are a polycrystal's, as Hill's means of Reuss's and Voigt's bounds, and they give the sound speeds and the Debye temperature. The hydrostatic bulk modulus is a single crystal's, in the limit of zero pressure. The minimum conductivity is Cahill's estimate of what vibrations alone would carry in the same solid fully disordered, at high temperature, and isn't the crystal's.", "An elastically stable crystal can still have unstable vibrations."], "caution": "The crystal's structure or ground state is in some doubt; see the notes after the results.", "values": {"bulk_modulus_GPa": 163, "shear_modulus_GPa": 104, "young_modulus_GPa": 257, "poisson_ratio": 0.24, "elastically_stable": true, "elastic_constants_GPa": {"C11": 305, "C12": 75.8, "C13": 88.2, "C22": 383, "C23": 72.3, "C33": 316, "C44": 93.6, "C55": 84.8, "C66": 112, "C15": 16.8, "C25": -16.2, "C35": -38.4, "C46": -25.8}, "density_g_per_cm3": 7.11, "hydrostatic_bulk_modulus_GPa": 161, "bulk_modulus_bounds_GPa": [161, 164], "shear_modulus_bounds_GPa": [98.6, 109], "universal_anisotropy_index": 0.56, "bulk_over_shear_modulus": 1.57, "young_moduli_along_x_y_z_GPa": [262, 353, 264], "linear_compressibilities_along_x_y_z_per_TPa": [2.12, 1.8, 2.27], "longitudinal_sound_speed_km_per_s": 6.51, "transverse_sound_speed_km_per_s": 3.82, "mean_sound_speed_km_per_s": 4.24, "debye_temperature_K": 498, "minimum_lattice_thermal_conductivity_W_per_m_K": 1.2}, "structure": {"cell": {"a": 5.934, "b": 5.954, "c": 6.023, "beta": 113.5}, "sites": [["Rh", "2a", 0.22, 0, 0.4701], ["Rh", "2a", 0.2364, 0.5025, 0.9526], ["As", "2a", 0.1641, 0.8805, 0.0642], ["As", "2a", 0.3391, 0.3814, 0.3849], ["P", "2a", 0.1619, 0.6327, 0.5682], ["P", "2a", 0.3443, 0.129, 0.8802]], "relaxed_in": "r²SCAN", "starting_structure": "a calculated one from the Alexandria database"}, "ground_state": {"method": "r²SCAN", "program": "dft", "energy_above_hull_meV_per_atom": 12, "magnetic_order": "none"}, "notes_on_the_results": {"notes": ["The remaining notes are on the crystal's structure and ground state.", "Learned potentials relaxed some other structures of this formula and put them higher, and DFT didn't calculate them, so one may still be lower.", "At its size, the gap in r²SCAN is typically 20 to 40% too narrow, by our tests, and can be under half the real one."]}, "run_times": {"this_property": ["r²SCAN relaxation in a fixed cell for the elastic constants, 8 runs (12 atoms, 280 k-points): from 29 s to 1.8 min (both of those: 5 steps) on 16 vCPUs, summing to 6.8 min."]}}